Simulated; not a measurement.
{"formula": "Pb4TiO6", "space_group": "Cc", "property": "band gap", "method": {"name": "HSE06, without phonons or spin–orbit coupling, but for the values that name the coupling", "program": "dft", "known_error": "In our tests on 25 oxides of early transition metals to which it gave 2 to 4 eV, HSE06 missed the measured gap, mostly an edge of absorption, by 0.4 eV on average, and was usually too wide."}, "notes": ["HSE06's band edges were sought on its k-mesh, at points where the ground state's bands lie at or near their edges, and where its own levels pointed to a narrower gap. So a place that symmetry doesn't fix is usually taken from those bands, and is only rough.", "The change that spin–orbit coupling makes to the gap is from HSE06 made self-consistent with it.", "Coordinates of k are in the reciprocal axes of the conventional cell."], "values": {"band_gap_eV": 3.31, "gap_type": "indirect", "valence_top_at": "near k = (0, 0.37, 0)", "conduction_bottom_at": "near k = (0.67, 0.38, −0.54)", "least_direct_gap_eV": 3.37, "least_direct_gap_at": "near k = (0.61, 0.45, −0.55)", "band_gap_with_spin_orbit_eV": 3.06, "least_direct_gap_with_spin_orbit_eV": 3.12}, "structure": {"cell": {"a": 10.352, "b": 6.682, "c": 12.624, "beta": 106.59}, "sites": [["Pb", "4a", 0, 0.1479, 0], ["Pb", "4a", 0.0874, 0.3213, 0.3083], ["Pb", "4a", 0.2332, 0.2401, 0.6434], ["Pb", "4a", 0.3548, 0.1633, 0.9696], ["Ti", "4a", 0.3621, 0.2651, 0.2277], ["O", "4a", 0.0042, 0.3694, 0.8143], ["O", "4a", 0.073, 0.2791, 0.4838], ["O", "4a", 0.2187, 0.1066, 0.1679], ["O", "4a", 0.3084, 0.4192, 0.329], ["O", "4a", 0.3952, 0.4001, 0.1093], ["O", "4a", 0.3936, 0.1208, 0.5697]], "relaxed_in": "r²SCAN", "starting_structure": "a calculated one from the Alexandria database"}, "ground_state": {"method": "r²SCAN", "program": "dft", "energy_above_hull_meV_per_atom": 101, "band_gap_eV": 2.78, "band_gap_with_spin_orbit_eV": 2.52, "magnetic_order": "none"}, "run_times": {"this_property": ["HSE06 single point with band energies, 2 runs (22 atoms): 49 s (15 k-points, bands at 3 k-points) and 74 s (30 k-points, bands at 7 k-points) on 16 vCPUs (AMD EPYC).", "HSE06+SOC single point with band energies (22 atoms, 15 k-points, bands at 3 k-points): 2.7 min on 32 vCPUs (AMD EPYC).", "Together these used 2.0 vCPU-hours."]}}